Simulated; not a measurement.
{"formula": "Cs4Rb2SbAs", "space_group": "P-6m2", "property": "Bader charges", "method": {"name": "r²SCAN+rVV10, with Bader's analysis of the density", "program": "our DFT code", "known_error": "In our tests on over 100 crystals, our DFT code's and VASP's mean charges of an element differed by 0.01 e in the median, and by about 0.3 e at most, in perchlorates, where our DFT code's match a calculation with all the electrons."}, "notes": ["A Bader charge is not an oxidation state: in a salt it's usually smaller, and in an alloy it also counts how the atoms share the space.", "Our own script averages the atoms' charges, and gives any maximum of the density on a bond between two like atoms of a non-metal or metalloid to those atoms.", "The values leave out spin–orbit coupling."], "caution": "The crystal's structure or ground state is in some doubt; see the notes after the results.", "values": {"mean_charges_e": {"Cs": 0.62, "Rb": 0.67, "Sb": -1.91, "As": -1.92}, "mean_basin_volumes_Å3": {"Cs": 44.5, "Rb": 34.3, "Sb": 69.5, "As": 62.0}}, "structure": {"cell": {"a": 6.219, "c": 11.519}, "sites": [["Cs", "2g", 0, 0, 0.3376], ["Cs", "2h", "1/3", "2/3", 0.1718], ["Rb", "1e", "2/3", "1/3", 0], ["Rb", "1f", "2/3", "1/3", 0.5], ["Sb", "1a", 0, 0, 0], ["As", "1d", "1/3", "2/3", 0.5]], "relaxed_in": "r²SCAN+rVV10", "starting_structure": "a calculated one from the Open Quantum Materials Database"}, "ground_state": {"method": "r²SCAN+rVV10", "program": "our DFT code", "energy_above_hull_meV_per_atom": 16, "magnetic_order": "none"}, "notes_on_the_results": {"notes": ["The basins leave out 2% of the cell, where the density is under 0.001 electrons per bohr³.", "The remaining notes are on the crystal's structure and ground state.", "In r²SCAN+rVV10, a gap as narrow as this crystal's is often half the real one, or less."]}, "run_times": {"this_property": ["Our DFT code, r²SCAN+rVV10 single point with Bader charges (8 atoms, 144 k-points): 20 s on 4 vCPUs (AMD EPYC)."]}}